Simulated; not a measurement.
{"formula": "Sc3Ag4Si4", "space_group": "Immm", "property": "electric field gradients and quadrupole couplings", "method": {"name": "r²SCAN", "program": "dft", "known_error": "In our tests on 74 crystals, 83 quadrupole couplings of various elements lay typically 10% from the measured ones, and within 25% four times in five, though small ones can be far off."}, "notes": ["The gradients are for atoms at rest. Vzz is the tensor's principal value of largest size. A coupling is the size of eQVzz/h, for the isotope's tabulated quadrupole moment Q (Stone, IAEA, INDC(NDS)-0833, 2021). A site's number counts its element's sites in the structure's order."], "caution": "Some of these results are doubtful; see the notes after them.", "values": {"sites": {"Sc1": {"Vzz_1e21_V_per_m2": -2.06, "asymmetry": 0.64, "Vzz_axis": "along c (towards a neighbouring Si)", "isotope": "45Sc", "quadrupole_coupling_size_MHz": 11.0, "highest_NQR_line_MHz": 2.24}, "Sc2": {"Vzz_1e21_V_per_m2": 1.73, "asymmetry": 0.07, "Vzz_axis": "along b", "isotope": "45Sc", "quadrupole_coupling_size_MHz": 9.18, "highest_NQR_line_MHz": 1.97}, "Ag": {"Vzz_1e21_V_per_m2": -3.75, "asymmetry": 0.12}, "Si1": {"Vzz_1e21_V_per_m2": 2.12, "asymmetry": 0.06}, "Si2": {"Vzz_1e21_V_per_m2": 2.76, "asymmetry": 0.55}}}, "structure": {"cell": {"a": 4.097, "b": 6.918, "c": 13.629}, "sites": [["Sc", "2a", 0, 0, 0], ["Sc", "4j", 0.5, 0, 0.3775], ["Ag", "8l", 0, 0.2996, 0.3302], ["Si", "4h", 0, 0.1739, 0.5], ["Si", "4i", 0, 0, 0.2164]], "relaxed_in": "r²SCAN", "starting_structure": "a guess, made by putting other elements into another crystal's structure, and relaxing or resizing it with learned potentials"}, "ground_state": {"method": "r²SCAN", "program": "dft", "energy_above_hull_meV_per_atom": 73, "magnetic_order": "none"}, "notes_on_the_results": {"notes": ["At Ag, Si1 and Si2, a coarser mesh of k-points may change the gradient by up to a quarter, or by 0.04 × 10²¹ V/m² where it is small."]}, "run_times": {"this_property": ["r²SCAN single point with electric field gradients (11 atoms, 1,024 k-points): 24 s on 16 vCPUs (Intel Xeon).", "r²SCAN single point with electric field gradients (11 atoms, 480 k-points): 25 s on 4 vCPUs (Intel Xeon).", "Together these used 8.1 vCPU-minutes."]}}